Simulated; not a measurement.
{"formula": "Ni5O8", "space_group": "C2/m", "property": "surface energy and band edges", "of": {"face": "(1 1 0)", "terminations": ["O, with Ni at 0.26 Å beneath it as cut", "O, with O at 1.05 Å beneath it as cut"]}, "method": {"name": "r²SCAN+U (U = 2.4 eV on Ni) on a slab, with HSE06 for the band edges that are marked so", "program": "dft", "known_error": "Magnets with a gap are untested, and on ten faces of other crystals ionisation energies were on average 0.8 eV too low in r²SCAN and 0.4 eV off in HSE06, and up to 1.7 and 1.1 too low. No slab in those tests had a U."}, "notes": ["The slab was started in the crystal's magnetic order, and no other was tried at the face.", "The band edges are the crystal's own, and leave out the face's states in the gap, which either side may hold.", "The moments are sizes, for each element's outermost atoms, however deep those lie. Each is within a sphere whose radius is about 0.4 of its atom's shortest bond, so a change in that bond at the face changes the value by that alone.", "The cut breaks 19.4 Ni–O (1.83 to 1.96 Å) bonds per nm², for the two new faces together.", "The slab's two sides differ, so its energy and stress are their means, and any pair of numbers is in the order of the terminations.", "With a U, the d or f electrons at a face may have several states, and no other was sought.", "The slab is bare and stoichiometric. A learned potential (PET-OMat) chose its cut and starting positions, from which r²SCAN+U relaxed it, with its middle held. A reconstruction may have been missed.", "The remaining notes are on the crystal's structure and ground state.", "In our tests on oxides of divalent Mn or Ni, the gap in r²SCAN with a U was mostly too narrow, by up to 1.8 eV.", "r²SCAN+U can choose the wrong magnetic order, or give one to a crystal that really has none."], "caution": "Some of these results are doubtful; see the notes after them.", "values": {"mean_surface_energy_J_per_m2": 1.33, "ionisation_energy_eV": [5.28, 6.13], "electron_affinity_eV": [4.12, 4.97], "ionisation_energy_hse06_eV": [5.79, 6.96], "electron_affinity_hse06_eV": [3.66, 4.83], "empty_surface_states_below_conduction_bottom_eV": 0.45, "mean_tensile_surface_stress_averaged_over_directions_N_per_m": 0.4, "outer_atoms_move_out_from_slab_middle_A": [{"O": 0.07}, {"O": -0.29}], "moment_within_spheres_of_topmost_atoms_μB": [{"Ni": 1.57}, {"Ni": 1.57}], "their_moment_within_spheres_in_the_crystal_μB": [{"Ni": 1.62}, {"Ni": 1.62}]}, "structure": {"cell": {"a": 9.289, "b": 5.593, "c": 4.775, "beta": 97.27}, "sites": [["Ni", "2a", 0, 0, 0], ["Ni", "4h", 0, 0.252, 0.5], ["Ni", "4i", 0.2908, 0, 0.9365], ["O", "4i", 0.1033, 0, 0.3541], ["O", "4i", 0.3897, 0, 0.6068], ["O", "8j", 0.1165, 0.2285, 0.8512]], "relaxed_in": "r²SCAN+U (U = 2.4 eV on Ni)", "starting_structure": "a guess, made by putting other elements into another crystal's structure, and relaxing or resizing it with learned potentials", "slab": {"atoms": 65, "thickness_A": 23.9, "surface_cell": {"a": 4.77, "b": 5.42, "gamma": 83.8}}}, "ground_state": {"method": "r²SCAN+U", "program": "dft", "energy_above_hull_meV_per_atom": 83, "magnetic_order": "antiferromagnetic"}, "notes_on_the_results": {"notes": ["Relaxing forms new O–O bonds of 1.29 Å.", "It moves O atoms by up to 2.5 Å, so the values are of a face that has rearranged, and may no longer end as it was cut.", "The surface energy isn't converged with thickness, or else the two slabs' spins or orbitals are in different states: a thinner slab gives 1.53 J/m².", "Another cut of this face gives 1.21 J/m².", "Another cut of this face, which the learned potential puts about as low or lower, wasn't calculated to the end or failed a check."]}, "run_times": {"this_property": ["The learned potential PET-OMat, first guess at the structure, which DFT may not use (13 atoms): 10 s on 4 vCPUs (AMD EPYC).", "The learned potential PET-OMat, screening and relaxations of candidate slabs, 4 runs: from 71 s (at most 188 atoms, 1 face) to 3.6 min (at most 96 atoms, 12 faces) on 16 vCPUs (Intel Xeon), summing to 8.2 min.", "r²SCAN+U relaxation in a fixed cell, 10 runs (spin-polarised, cell with vacuum): from 49 s (39 atoms, 9 k-points, 5 steps) to 17 min (130 atoms, 15 k-points, 7 steps) on 16 vCPUs (AMD EPYC), summing to 38 min.", "r²SCAN+U relaxation in a fixed cell (130 atoms, 28 k-points, spin-polarised, cell with vacuum, 7 steps): 18 min on 32 vCPUs (AMD EPYC).", "r²SCAN+U single point, 23 runs (spin-polarised): from 24 s (13 atoms, 288 k-points) to 9.5 min (130 atoms, 12 k-points, cell with vacuum) on 16 vCPUs (AMD EPYC), summing to 59 min.", "r²SCAN+U single point, 3 runs (13 atoms, spin-polarised): from 28 s (96 k-points) to 54 s (120 k-points) on 4 vCPUs (AMD EPYC), summing to 2.1 min.", "r²SCAN+U single point, 2 runs (spin-polarised, cell with vacuum): 5.1 min (65 atoms, 100 k-points) and 24 min (130 atoms, 60 k-points) on 32 vCPUs (AMD EPYC).", "r²SCAN+U single point with band energies, 4 runs (65 atoms, spin-polarised, cell with vacuum): from 3.8 min (36 k-points, bands at 24 k-points) to 8.9 min (36 k-points, bands at 38 k-points) on 16 vCPUs (AMD EPYC), summing to 24 min.", "r²SCAN+U single point with band energies (13 atoms, 60 k-points, bands at 1 k-point, spin-polarised): 22 s on 4 vCPUs (AMD EPYC).", "r²SCAN+U single point with band energies (130 atoms, 60 k-points, bands at 22 k-points, spin-polarised, cell with vacuum): 28 min on 32 vCPUs (AMD EPYC).", "HSE06 single point with band energies (13 atoms, 60 k-points, bands at 7 k-points, spin-polarised): 83 s on 16 vCPUs (AMD EPYC).", "HSE06 single point, 4 runs (39 atoms, spin-polarised, cell with vacuum): from 27 min (9 k-points) to 54 min (12 k-points) on 16 vCPUs (AMD EPYC), summing to 2.9 h.", "HSE06 single point, with its SCF unconverged (78 atoms, 12 k-points, spin-polarised, cell with vacuum): 23 min on 32 vCPUs (AMD EPYC).", "HSE06 single point, unfinished (78 atoms, 12 k-points, spin-polarised, cell with vacuum): 10 h on 32 vCPUs (AMD EPYC).", "Together these used 453 vCPU-hours.", "These runs were for 5 cuts of its faces together."]}}